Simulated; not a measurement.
{"formula": "Hg2PdPuO6", "space_group": "C2/m", "property": "magnetic ordering temperature, exchange couplings and magnons", "method": {"name": "r²SCAN fit to collinear orders' energies, with a classical Monte Carlo", "program": "The DFT code and UppASD 6.0.2", "known_error": "Our tests had too few crystals with such spins to give its error."}, "notes": ["These values belong to the calculated collinear order, which may well not be the real one, and another order would have others.", "The Curie–Weiss temperature is much rougher than an ordering temperature, and can have the wrong sign where couplings compete.", "With the same couplings, quantum spins S would have mean-field and Curie–Weiss temperatures (S + 1)/S times as large as these classical ones.", "The remaining notes are on the crystal's structure and ground state.", "A partly filled 5f shell has several states in r²SCAN, and a calculation can end in one that is up to 0.1 eV per atom above the lowest, with another gap and another ranking of the magnetic orders.", "r²SCAN puts the filled 5f levels of plutonium too high and the empty ones too low, so the real gap may be much wider than r²SCAN's, as it was by 1.5 to 2 eV in our tests of three dioxides.", "The ground state leaves out spin–orbit coupling, which may narrow its gap.", "r²SCAN can choose the wrong magnetic order, or give one to a crystal that really has none."], "caution": "Some of these results are doubtful; see the notes after them.", "values": {"neel_temperature_K": null}, "structure": {"cell": {"a": 10.639, "b": 5.719, "c": 4.895, "beta": 111.66}, "sites": [["Hg", "4i", 0.2176, 0, 0.6984], ["Pd", "2a", 0, 0, 0], ["Pu", "2d", 0, 0.5, 0.5], ["O", "4i", 0.3374, 0, 0.1676], ["O", "8j", 0.091, 0.2327, 0.3122]], "relaxed_in": "r²SCAN", "starting_structure": "a calculated one from the Alexandria database"}, "ground_state": {"method": "r²SCAN", "program": "dft", "energy_above_hull_meV_per_atom": 103, "magnetic_order": "antiferromagnetic"}, "notes_on_the_results": {"notes": ["Because of the f moments of Pu, none of the figures below is given as a value.", "The couplings are from the energies of collinear orders, with the relaxed crystal held. 18 runs were made, in cells of up to 40 atoms, of which 1 is left out, for moments that changed their sizes or directions. The k-meshes have 45 to 80 points.", "They are fitted to E = −Σ J e·e over pairs of unit vectors, so a positive J favours parallel spins. There are 6 couplings, out to 8.9 Å, which take in those of longer bonds. Of the couplings, 1 is too small to tell from none, and taken as none. The fit misses the energies by 0.01 meV per spin, where those energies span 4.1 meV per spin. The spins are Pu 2.0 μB, by the orders' net moments. Spin–orbit coupling is left out, and the functional describes the f moments of Pu badly, so what follows may be far from the truth.", "The chief couplings in meV, each with the first atom's number of such neighbours and how their spins lie: Pu–Pu −1.87 (2 at 4.90 Å, opposed), −0.32 (2 at 5.72 Å, opposed), +0.14 (4 at 6.04 Å, half opposed), +0.39 (4 at 6.42 Å, half opposed), +0.09 (4 at 7.53 Å, parallel).", "All of one atom's couplings add up to: Pu +4.72 meV. In such a sum each counts as positive where it favours this order. In the model, parallel spins lie 3.3 meV per spin above this order, with the structure held.", "Cooled in UppASD, the model ends in a spiral or canted state, 0.07 meV per spin below this order. That gain is 2.7% of the cooled state's energy. In that state the Pu–Pu pairs at 6.42 Å that are opposed in this order have a mean cosine of +0.22, and the Pu–Pu pairs at 6.42 Å that are parallel in this order have a mean cosine of +0.31.", "In a classical Monte Carlo (UppASD) the cooled state orders at 8.6 K, against 19 K in mean field. That state isn't the collinear order that was calculated. The Curie–Weiss temperature is −7.5 K for these classical spins.", "The remaining notes are on the crystal's structure and ground state.", "The ground state's moments on plutonium are the spins alone, without the orbital moments that spin–orbit coupling brings. The real moments on plutonium, and their order, may be quite different, or they may vanish."]}, "run_times": {"this_property": ["r²SCAN single point, 23 runs (spin-polarised): from 16 s (20 atoms, 72 k-points) to 4.8 min (40 atoms, 45 k-points) on 16 vCPUs, summing to 36 min.", "UppASD, classical Heisenberg Monte Carlo temperature scan with the model's ground state (2 spins and 16 couplings per cell, supercells of some thousands of spins): 18 s on 16 vCPUs (Intel Xeon).", "Together these used 9.7 vCPU-hours."]}}